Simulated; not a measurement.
{"formula": "KZn2(BO3)Cl2", "space_group": "R32", "property": "point defect", "of": {"defect": "K vacancy"}, "method": {"name": "HSE06 supercell at one k-point, with the atoms held where r²SCAN left them after a search in PBEsol, and corrected for its size", "program": "VASP 6.6.1, with our DFT code for the band gap and the permittivities, and pydefect 0.10.1 for the correction", "known_error": "This sort of defect wasn't checked systematically, but donors' levels deeper than 0.1 eV were 0.3 eV from measured ones on average, and anion vacancies' 0.5 eV; it binds localised holes less deeply than our study in r²SCAN, by up to 2 eV in the widest gaps."}, "notes": ["Charges from +1 to −1 were calculated, in a supercell of 54 atoms whose images lie 9.9 Å apart. There, at one mean-value k-point, away from Γ, VASP relaxed eight defect structures with PBEsol, and then, with r²SCAN, the best at each charge that the defect held. A relaxation stops, often at its first step in the second functional, once it is predicted to gain under 4 meV more in the first or 8 meV in the second, and that gain is counted. One that runs out of steps may have up to 50 meV left. The size correction (after Kumagai and Oba) uses a static permittivity of 4.6 to 5.6 by axis.", "Only the nearest neighbours are listed, so longer bonds may be left out.", "The remaining notes are on the crystal's structure and ground state.", "The gap in r²SCAN is typically 20 to 30% too narrow, by our tests."], "caution": "Some of these results are doubtful; see the notes after them.", "structure": {"cell": {"a": 4.948, "c": 26.383}, "sites": [["K", "3a", 0, 0, 0], ["Zn", "6c", 0, 0, 0.1944], ["B", "3b", 0, 0, 0.5], ["O", "9e", 0.2774, 0, 0.5], ["Cl", "6c", 0, 0, 0.2798]], "relaxed_in": "r²SCAN", "starting_structure": "a calculated one from the Materials Project"}, "values": {"host_band_gap_eV": 5.59, "stable_charges": null, "transition_levels": [{"charges": "+1/-1", "above_valence_band_eV": null, "below_conduction_band_eV": null}]}, "ground_state": {"method": "r²SCAN", "program": "our DFT code", "energy_above_hull_meV_per_atom": 0, "magnetic_order": "none"}, "notes_on_the_results": {"notes": ["VASP then ran HSE06 on three of the defect's structures and on the perfect cell, with the atoms held. Those are the states that were stable in r²SCAN or might become so, and the hybrid hasn't tested any other charge. The valence-band top is the perfect cell's highest level, moved by r²SCAN's step from its k-point to the true top, and the gap of 5.6 eV is HSE06's by our DFT code.", "As the Fermi level rises through the gap, the defect's charge seems to go from +1 to −1. (+1/−1) isn't settled: at a charge of 0, the study in r²SCAN, with self-interaction taken out, traps its hole, and the hybrid binds it less than that study does, and by under 0.6 eV if at all, on a structure from that study. Whatever that state's energy, the charges +1 and −1 cross 0.82 eV above the valence-band top and 4.77 eV below the conduction-band bottom, so the acceptor level is at least that deep. The charge of +1 may not be stable at all, since the state at a charge of 0 may lie lower.", "Counting from the valence-band top, the study from r²SCAN's energies, in the same gap, has (+1/0) unsettled at 0.12 eV; (0/−1) at 1.20 eV. That study's energy at a charge of 0 isn't plain r²SCAN's, whose self-interaction tends to spread a carrier. The trapped hole's energy is taken from its orbital, as calculated in the same structure without that carrier.", "At a charge of −1, its 6 nearest Cl (at first 3.19 Å away) move about 0.2 Å outwards. At a charge of +1, one Cl atom nearby moves 1.2 Å towards the site, and then has 1 Cl at 1.99 Å, while one other Cl atom moves 1.1 Å towards the site.", "With self-interaction taken out, the study in r²SCAN traps a hole 1.20 eV from the valence-band top, at a charge of 0. Methods can differ by half an eV or more on such a carrier, even on one structure.", "These further numbers aren't settled. A state at a charge of 0 isn't counted, since a carrier is bound less than in r²SCAN with its self-interaction taken out. If it is counted, then by HSE06's own states, at +1, 0 and −1, the metastable (0/−1) lies 0.37 eV above the valence-band top.", "HSE06 often makes so wide a gap too narrow, by a few tenths of an eV or, in the widest, by over 2 eV, so levels may lie further from one edge or both than is given, and one just inside the true gap may be missed."]}, "run_times": {"this_property": ["Our DFT code, r²SCAN single point (9 atoms, 50 k-points): 5 s on 4 vCPUs (AMD EPYC).", "Our DFT code, HSE06 single point with band energies (9 atoms, 32 k-points, bands at 1 k-point): 23 s on 16 vCPUs (AMD EPYC).", "Our DFT code, r²SCAN single point with band energies (9 atoms, 108 k-points, bands at 4 k-points): 5 s on 4 vCPUs (AMD EPYC).", "Our DFT code, r²SCAN DFPT Γ-point phonons, permittivity and Born charges with their ground state (9 atoms, 50 k-points, further k-points of its own for the field's response): 16 s on 16 vCPUs (AMD EPYC).", "pydefect, finite-size charge corrections, 20 runs: 2 to 5 s each on 4 vCPUs, summing to 59 s.", "Its runs, timed or not, include those on the perfect crystal, and the semilocal search for the defect's structures."]}}